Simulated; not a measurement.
{"material": "amorphous SiO₂/largely crystalline HfO₂ with an oxide layer of 75% Mg and 25% Pr", "family": "dipole layers between amorphous silica and largely crystalline hafnia", "design": {"dopant": "Mg", "codopant": "Pr", "share": 25}, "added_cations_1e14_per_cm2": {"Mg": 5.44, "Pr": 1.81}, "method": "Learned potentials made this structure. NEP89 quenched the two films, and PET-MAD relaxed them, and then, with every mass set to 25 u, melted the middle of the stack at 5000 K, held it at 3200 K for 4.5 ps, cooled it to 1400 K in 9 ps and then to 100 K, and relaxed it. r²SCAN in our DFT code at 500 eV (PAW, Γ point, dipole correction) then relaxed it for up to 12 steps, towards 0.12 eV/Å. Atoms tagged 0 stayed where the potentials put them, and those tagged 2 moved as one body. The undoped stacks' and crystalline oxides' values were calculated beforehand in our DFT code, with the same PAW files. A threshold shift is the vacuum step of a blank, which is the same stack with a layer of HfO₂, less this stack's. The learned potential is poor for open 4f shells, so it melted La in place of Pr, and only the DFT relaxation tells the two apart. There Pr is trivalent, with its 4f electrons held in the core, so their levels are left out of the gap.", "check_against_measurements": "This method missed its check: for six elements, differences between mean shifts were 0.32 V off, where 0.25 was allowed and predicting no change gives 0.44. That supports a large change's direction, and not its size. The other quantities are unchecked. No measured shift was compared for Pr.", "limits": "There is no silicon channel, gate metal or fixed charge, and the layer was put at the interface by hand. The potentials have no explicit long-range electrostatics. PET-MAD's energies favour large dipoles more than r²SCAN's do, so it probably exaggerates differences between layers. The slab's free faces can set its gap. The melt's height is fixed by an assumed volume for each oxide, which the added thickness mostly repeats.", "note": "This is one small glass. Its step scatters from glass to glass by 0.6 to 1.2 V, depending on the layer, so only the mean of many is a prediction. A state's shares are as our DFT code divides it among the atoms, and another division would give other shares.", "caution": "Some of these results are doubtful; see the notes after them.", "zero_of_the_shifts": "The blank only adds HfO₂ to HfO₂, which should shift nothing, yet its vacuum step lies 0.26 ± 0.05 V from that of the stack with no layer, for an unknown cause. So the zero of these shifts is unsure by about that much, and those from the blank were mostly more negative than the measured ones.", "threshold_shift_of_all_cells_V": {"mean": -0.412, "standard_error": 0.072, "cells": 128, "mean_from_the_stack_with_no_layer": -0.147}, "r2SCAN": {"vacuum_step_hafnia_less_silica_eV": -0.91, "slab_gap_eV": 4.388, "highest_filled_state_shares": {"O": 0.96, "Si": 0.02, "Hf": 0.0, "Mg": 0.01, "Pr": 0.0}, "lowest_empty_state_shares": {"O": 0.4, "Si": 0.0, "Hf": 0.6, "Mg": 0.0, "Pr": 0.0}, "threshold_shift_V": -0.508, "largest_force_left_eV_per_angstrom": 0.999, "dopants": {"Mg": {"effective_coordination_number": 4.06, "oxygen_bond_angstrom": 2.014, "share_of_its_oxygens_on_Si": 0.95, "share_of_its_oxygens_on_Hf": 0.19}, "Pr": {"effective_coordination_number": 5.63, "oxygen_bond_angstrom": 2.391, "share_of_its_oxygens_on_Si": 0.55, "share_of_its_oxygens_on_Hf": 0.64}}, "Si_O_Si_bridges": 38, "oxygens_on_one_Si": 20, "O_O_bonds": 0}, "structure_from_the_learned_potentials": {"cell_angstrom": [10.5, 10.5, 29.0], "elements": "O O O O O O Si O O O O O Si Si O O Si O O Si O O Si Si O O O Si O Si Si O O O O O Si O O O Si O O Si Si Si O Si Si Si Si Si O O Si Si O O O O O Si O O Si O O O O O O O Hf O Hf Hf O Hf Hf Hf O Hf O O O O O O O Hf Hf O Hf Hf O O O O Hf O O O Hf O O O O Hf O O O O O Hf O O O Hf Hf Hf O Hf O O O Hf Hf O O O O O O O O O O Hf Hf O O O Hf O O O O O Mg O Pr O O Mg Mg Pr Mg O Mg O Mg", "tags": "11011101000011110100001111110101011001101010001011111001111110011000000121112121222212212121211121221121211211122111211112222122112212222121112211111111111111111", "positions_angstrom": [[8.016, 6.64, 12.163], [2.444, 1.252, 13.135], [5.738, 10.232, 6.573], [7.036, 2.481, 14.933], [5.36, 5.571, 15.928], [4.289, 0.839, 11.106], [6.43, 6.566, 7.801], [4.43, 3.167, 15.148], [1.25, 0.537, 7.686], [0.655, 1.933, 5.566], [3.642, 8.702, 7.011], [6.142, 5.999, 9.323], [5.084, 4.368, 12.004], [5.125, 6.81, 10.274], [10.049, 1.336, 9.373], [3.951, 8.62, 14.997], [0.728, 7.141, 8.202], [2.229, 1.773, 9.759], [9.621, 7.134, 5.656], [8.644, 1.46, 8.54], [10.139, 5.967, 7.96], [3.02, 0.403, 5.893], [5.531, 1.924, 14.971], [2.806, 8.996, 16.054], [7.795, 9.421, 12.126], [1.83, 10.366, 15.919], [2.373, 7.794, 12.164], [4.587, 4.758, 14.758], [0.461, 9.756, 5.46], [7.023, 7.901, 12.244], [0.999, 1.764, 8.723], [4.54, 5.804, 11.415], [2.16, 6.698, 7.55], [0.99, 7.476, 9.786], [6.173, 3.773, 11.01], [4.944, 6.432, 7.087], [1.363, 0.512, 6.07], [7.73, 2.487, 9.404], [1.804, 7.769, 16.259], [7.773, 0.113, 8.314], [3.218, 0.455, 9.87], [8.379, 9.39, 6.144], [9.19, 8.625, 14.058], [7.14, 9.61, 7.201], [4.124, 10.233, 6.951], [3.674, 7.267, 7.722], [3.856, 3.298, 12.15], [10.28, 2.947, 6.55], [1.447, 8.46, 11.039], [9.436, 9.584, 12.797], [0.012, 3.79, 16.043], [7.68, 3.151, 10.889], [0.006, 5.797, 12.655], [0.056, 8.493, 7.607], [9.87, 8.713, 6.154], [3.797, 1.685, 12.502], [9.768, 0.564, 13.341], [0.004, 2.519, 15.049], [8.773, 4.332, 11.095], [3.361, 5.596, 14.12], [7.764, 1.966, 11.987], [9.252, 5.818, 6.603], [8.962, 2.128, 7.089], [5.966, 8.009, 10.975], [9.007, 5.308, 12.422], [9.746, 4.379, 5.96], [3.961, 7.389, 9.317], [6.796, 8.162, 7.864], [7.65, 5.815, 7.009], [4.055, 0.388, 8.444], [0.745, 3.134, 7.866], [2.327, 9.688, 10.291], [5.156, 6.609, 22.009], [7.005, 1.517, 18.006], [5.218, 0.421, 18.039], [8.387, 5.613, 17.944], [5.155, 2.725, 23.483], [6.824, 8.262, 19.46], [3.405, 4.021, 23.113], [1.674, 0.363, 18.011], [1.656, 2.726, 23.485], [6.907, 9.272, 23.11], [10.406, 0.243, 21.724], [6.906, 2.772, 21.528], [5.091, 9.411, 19.512], [5.158, 7.978, 23.48], [5.155, 10.418, 23.535], [3.382, 1.466, 17.979], [3.404, 2.771, 21.528], [1.776, 5.487, 18.2], [3.406, 9.272, 23.11], [8.596, 9.387, 19.789], [6.903, 4.022, 23.113], [10.474, 2.881, 19.374], [5.12, 6.867, 19.919], [6.765, 4.323, 17.831], [3.406, 0.244, 21.721], [3.544, 9.41, 17.519], [8.654, 6.608, 22.011], [10.409, 8.022, 21.524], [10.364, 1.294, 17.958], [8.816, 4.097, 19.342], [10.406, 9.269, 23.112], [1.657, 1.601, 19.83], [3.407, 5.494, 21.723], [5.994, 7.84, 13.483], [1.604, 9.349, 19.311], [1.655, 6.608, 22.008], [0.747, 3.687, 17.529], [9.932, 9.176, 17.628], [8.1, 6.474, 15.997], [8.656, 7.977, 23.482], [8.655, 10.418, 23.54], [6.968, 2.982, 19.398], [1.659, 4.186, 19.739], [5.271, 0.72, 15.996], [10.407, 2.769, 21.53], [8.63, 0.195, 18.306], [10.315, 8.073, 19.304], [3.414, 2.944, 19.424], [10.371, 6.417, 17.933], [5.157, 1.358, 22.01], [3.407, 8.021, 21.526], [1.655, 5.167, 23.536], [5.155, 5.168, 23.537], [5.086, 5.468, 18.247], [1.656, 1.358, 22.012], [8.657, 2.727, 23.485], [6.65, 6.898, 17.977], [5.158, 4.105, 19.741], [8.652, 5.168, 23.539], [6.904, 5.494, 21.723], [1.631, 6.879, 19.818], [6.909, 8.022, 21.525], [1.655, 7.976, 23.479], [6.908, 0.246, 21.722], [1.657, 10.417, 23.538], [3.392, 8.202, 19.385], [10.405, 4.022, 23.114], [6.929, 9.515, 17.7], [3.442, 4.273, 17.846], [8.574, 6.858, 19.752], [8.658, 1.359, 22.013], [10.403, 5.494, 21.725], [8.707, 1.612, 19.893], [5.182, 1.315, 13.391], [3.455, 6.751, 18.01], [5.675, 4.686, 13.491], [6.491, 0.532, 12.015], [5.179, 1.616, 19.805], [6.313, 7.994, 15.807], [8.54, 4.377, 13.657], [0.811, 5.062, 15.403], [7.463, 4.493, 15.283], [8.747, 2.317, 13.785], [10.243, 7.314, 15.514], [1.001, 0.964, 14.365], [9.008, 4.156, 16.515], [3.858, 7.493, 13.372], [0.054, 9.084, 11.712], [1.538, 5.25, 13.595]]}, "structure_after_r2SCAN": {"cell_angstrom": [10.5, 10.5, 29.0], "elements": "O O O O O O Si O O O O O Si Si O O Si O O Si O O Si Si O O O Si O Si Si O O O O O Si O O O Si O O Si Si Si O Si Si Si Si Si O O Si Si O O O O O Si O O Si O O O O O O O Hf O Hf Hf O Hf Hf Hf O Hf O O O O O O O Hf Hf O Hf Hf O O O O Hf O O O Hf O O O O Hf O O O O O Hf O O O Hf Hf Hf O Hf O O O Hf Hf O O O O O O O O O O Hf Hf O O O Hf O O O O O Mg O Pr O O Mg Mg Pr Mg O Mg O Mg", "tags": "11011101000011110100001111110101011001101010001011111001111110011000000121112121222212212121211121221121211211122111211112222122112212222121112211111111111111111", "positions_angstrom": [[7.953, 6.534, 12.027], [2.385, 1.268, 12.991], [5.738, 10.232, 6.573], [6.883, 2.255, 14.833], [4.83, 5.413, 15.965], [4.276, 0.762, 11.036], [6.43, 6.566, 7.801], [4.273, 2.974, 15.003], [1.25, 0.537, 7.686], [0.655, 1.933, 5.566], [3.642, 8.702, 7.011], [6.142, 5.999, 9.323], [5.143, 4.363, 12.014], [5.124, 6.803, 10.266], [10.048, 1.33, 9.37], [3.804, 8.537, 14.742], [0.728, 7.141, 8.202], [2.231, 1.772, 9.749], [9.621, 7.134, 5.656], [8.644, 1.46, 8.54], [10.139, 5.967, 7.96], [3.02, 0.403, 5.893], [5.373, 1.716, 14.876], [2.481, 8.746, 15.646], [7.768, 9.354, 12.001], [1.49, 10.111, 15.657], [2.361, 7.816, 12.07], [4.342, 4.576, 14.679], [0.461, 9.756, 5.46], [7.022, 7.838, 12.205], [0.999, 1.764, 8.723], [4.575, 5.82, 11.457], [2.16, 6.698, 7.55], [0.965, 7.435, 9.773], [6.325, 3.93, 11.056], [4.944, 6.432, 7.087], [1.363, 0.512, 6.07], [7.737, 2.527, 9.36], [1.538, 7.446, 15.268], [7.773, 0.113, 8.314], [3.185, 0.431, 9.831], [8.379, 9.39, 6.144], [9.027, 8.55, 13.957], [7.14, 9.61, 7.201], [4.124, 10.233, 6.951], [3.674, 7.267, 7.722], [4.0, 3.217, 12.041], [10.28, 2.947, 6.55], [1.41, 8.46, 10.979], [9.368, 9.49, 12.706], [-0.273, 3.544, 15.972], [7.748, 3.158, 10.858], [-0.164, 5.843, 12.976], [0.056, 8.493, 7.607], [9.87, 8.713, 6.154], [3.779, 1.631, 12.408], [9.67, 0.477, 13.209], [-0.154, 2.422, 14.849], [8.936, 4.266, 11.044], [3.235, 5.419, 13.886], [7.699, 1.894, 11.868], [9.252, 5.818, 6.603], [8.962, 2.128, 7.089], [5.926, 8.019, 10.963], [8.975, 5.246, 12.399], [9.746, 4.379, 5.96], [3.961, 7.389, 9.317], [6.796, 8.162, 7.864], [7.65, 5.815, 7.009], [4.055, 0.388, 8.444], [0.745, 3.134, 7.866], [2.253, 9.685, 10.2], [4.672, 6.164, 21.854], [6.567, 1.14, 17.891], [4.774, 0.069, 17.873], [7.93, 5.234, 17.795], [4.671, 2.28, 23.328], [6.346, 7.877, 19.33], [2.921, 3.576, 22.958], [1.249, -0.045, 17.798], [1.172, 2.281, 23.33], [6.423, 8.827, 22.955], [9.922, -0.203, 21.569], [6.421, 2.326, 21.373], [4.591, 8.992, 19.286], [4.674, 7.532, 23.325], [4.671, 9.973, 23.38], [2.933, 1.064, 17.81], [2.92, 2.326, 21.373], [1.286, 5.045, 18.024], [2.922, 8.827, 22.955], [8.13, 8.975, 19.632], [6.419, 3.576, 22.958], [10.018, 2.43, 19.238], [4.6, 6.456, 19.751], [6.309, 3.965, 17.702], [2.922, -0.202, 21.566], [3.014, 8.97, 17.254], [8.17, 6.163, 21.856], [9.925, 7.577, 21.369], [9.904, 0.842, 17.782], [8.374, 3.671, 19.149], [9.922, 8.824, 22.956], [1.199, 1.144, 19.656], [2.923, 5.049, 21.568], [6.007, 7.734, 13.446], [1.13, 8.922, 19.081], [1.171, 6.162, 21.853], [0.32, 3.189, 17.463], [9.469, 8.742, 17.46], [7.639, 6.137, 15.843], [8.172, 7.532, 23.326], [8.171, 9.973, 23.384], [6.506, 2.612, 19.257], [1.187, 3.75, 19.63], [4.977, 0.532, 15.88], [9.922, 2.324, 21.376], [8.173, -0.196, 18.165], [9.846, 7.654, 19.205], [2.937, 2.536, 19.277], [9.919, 6.1, 17.814], [4.673, 0.913, 21.855], [2.923, 7.576, 21.371], [1.171, 4.722, 23.381], [4.671, 4.722, 23.382], [4.6, 5.097, 18.096], [1.172, 0.913, 21.857], [8.173, 2.282, 23.33], [6.214, 6.528, 17.883], [4.692, 3.684, 19.587], [8.168, 4.722, 23.384], [6.42, 5.049, 21.568], [1.15, 6.459, 19.687], [6.425, 7.577, 21.37], [1.171, 7.531, 23.324], [6.424, -0.199, 21.567], [1.172, 9.972, 23.383], [2.891, 7.78, 19.206], [9.921, 3.576, 22.959], [6.474, 9.147, 17.545], [2.975, 3.872, 17.724], [8.104, 6.433, 19.628], [8.174, 0.914, 21.858], [9.919, 5.049, 21.57], [8.255, 1.185, 19.75], [5.109, 1.134, 13.3], [2.884, 6.376, 17.796], [5.618, 4.633, 13.576], [6.421, 0.446, 11.857], [4.71, 1.192, 19.648], [5.826, 7.668, 15.759], [8.391, 4.199, 13.479], [0.651, 4.896, 15.738], [7.25, 4.287, 14.992], [8.642, 2.164, 13.663], [9.728, 7.164, 15.504], [0.898, 0.9, 14.148], [8.694, 3.911, 16.333], [3.853, 7.35, 13.127], [0.003, 9.027, 11.633], [1.394, 5.644, 14.037]]}, "notes_on_the_results": {"known_limit": "Where our DFT code holds a lanthanide's 4f shell in the core, it uses pslibrary's PAW files with an added f projector. That projector was set by agreement with VASP, so a repeat in VASP isn't wholly independent. "}, "run_times": ["melt and quench of 2 cells with the learned potential PET-MAD, 64 runs (161 atoms): 2,188 to 4,863 s each on 4 vCPUs (AMD EPYC, Intel Xeon).", "r²SCAN relaxation in our DFT code, 128 runs (161 atoms): 121 to 919 s each on 16 vCPUs (AMD EPYC, Intel Xeon).", "HSE06 single point in our DFT code, 4 runs (161 atoms): 596 to 662 s each on 16 vCPUs (AMD EPYC)."]}